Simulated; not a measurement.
{"formula": "(N2H5)2(C2N8)", "space_group": "P-1", "property": "spin–orbit splittings at the band edges", "method": {"name": "r²SCAN with spin–orbit coupling", "program": "dft", "known_error": "In our tests on 11 semiconductors with no atom heavier than tellurium, r²SCAN's split-off energies were typically 5% under the measured ones (in Carrier and Wei, arXiv:cond-mat/0403409), while its gaps are usually too narrow, and its spin splittings have had only one test against measurement (Sakano et al., arXiv:1205.3005)."}, "notes": ["The bands, and so the gap, were made self-consistent with spin–orbit coupling, with no atom moved.", "The crystal has an inversion, which with time reversal keeps every level twofold, so no band's spins are split.", "Coordinates of k are in the reciprocal axes of the conventional cell.", "The remaining notes are on the crystal's structure and ground state.", "In a crystal of molecules, the gap in r²SCAN+rVV10 was typically 35 to 45% narrower than by G₀W₀ in our tests."], "values": {"r²SCAN_gap_without_the_coupling_eV": 4.5, "r²SCAN_gap_with_the_coupling_eV": 4.49, "valence_top_at": "near k = (−0.5, 0.25, 0.33)", "conduction_bottom_at": "near k = (0.5, −0.17, 0.08)", "valence_spin_splitting_meV": 0, "valence_spin_splitting_coefficient_α_eV_Å": 0, "conduction_spin_splitting_meV": 0, "conduction_spin_splitting_coefficient_α_eV_Å": 0}, "structure": {"cell": {"a": 3.529, "b": 8.016, "c": 8.224, "alpha": 104.55, "beta": 104.62, "gamma": 101.96}, "sites": [["C", "2i", -0.0015, 0.423, 0.4312], ["H", "2i", 0.1735, 0.8069, 0.3768], ["H", "2i", 0.1598, 0.9587, 0.2663], ["H", "2i", 0.2154, 0.282, 0.9904], ["H", "2i", 0.2166, 0.415, 0.8623], ["H", "2i", 0.409, 0.7935, 0.2134], ["N", "2i", -0.013, 0.2608, 0.449], ["N", "2i", 0.0114, 0.4244, 0.2702], ["N", "2i", -0.0069, 0.1606, 0.2936], ["N", "2i", 0.0083, 0.2579, 0.1877], ["N", "2i", 0.1669, 0.8267, 0.2553], ["N", "2i", 0.2239, 0.2894, 0.8684]], "relaxed_in": "r²SCAN+rVV10", "starting_structure": "a calculated one from the Materials Cloud three-dimensional crystals database, as copied in the data set Massive Atomic Diversity"}, "ground_state": {"method": "r²SCAN+rVV10", "program": "dft", "energy_above_hull_meV_per_atom": 240, "magnetic_order": "none"}, "notes_on_the_results": {"notes": ["Without the coupling, neither edge is a threefold level that lies clear of the other bands, so no split-off energy is given."]}, "run_times": {"this_property": ["r²SCAN single point (24 atoms, 48 k-points): 12 s on 4 vCPUs (Intel Xeon).", "r²SCAN single point (24 atoms, 180 k-points): 10 s on 16 vCPUs (Intel Xeon).", "r²SCAN single point with band energies, 3 runs (24 atoms, 48 k-points): from 6 s (bands at 45 k-points) to 10 s (bands at 53 k-points) on 16 vCPUs (Intel Xeon), summing to 23 s.", "r²SCAN+SOC single point with band energies (24 atoms, 48 k-points, with a search for the band edges over many further k-points): 23 s on 16 vCPUs (Intel Xeon).", "Together these used 16 vCPU-minutes."]}}